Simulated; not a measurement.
{"formula": "Ga2HfBr6", "space_group": "P-31m", "property": "one free layer's structure and bands, and the energy to peel it off the crystal", "method": {"name": "r²SCAN+rVV10, with HSE06 for the gap that is marked so", "program": "dft", "known_error": "In our tests its exfoliation energies lay within the wide scatter of measurements for three crystals and 35% under the one measurement for a fourth, the gaps of 11 monolayers were on average a fifth narrower than tunnelling spectra give on a substrate (which itself narrows them), and the ionisation energies of three dichalcogenides were within 0.15 eV of the usual values on a substrate, so that with the narrow gaps their affinities came out 0.4 to 0.6 eV too large, while wide-gap BN's ionisation energy was 1.5 eV too small. Those tests were all without HSE06."}, "notes": ["The layer's other figures leave out spin–orbit coupling.", "The shortest contact between the crystal's layers is Br–Br.", "The layer was relaxed with about 14 Å of vacuum between its images, keeping its symmetry, and wasn't tested for distortions or unstable vibrations. Its cell is converged to about 0.3% by its stress, with any steps made between relaxations in fixed cells.", "The space group and the ground state are the bulk crystal's, as are the sizes of the errors in the later notes, though their warnings about the method hold for the layer too.", "The remaining notes are on the crystal's structure and ground state.", "The gap of a halide in r²SCAN+rVV10 is typically 25 to 35% too narrow, by our tests."], "caution": "Some of these results are doubtful; see the notes after them.", "values": {"exfoliation_energy_meV_per_Å2": 9.6, "exfoliation_energy_meV_per_atom": 50, "exfoliation_energy_from_a_better_stacking_meV_per_Å2": 10.8, "layer_band_gap_eV": 2.62, "layer_gap_is_direct": null, "layer_least_direct_gap_eV": 2.63, "layer_least_direct_gap_at": "Γ", "layer_band_gap_hse06_eV": 3.2, "layer_band_gap_with_spin_orbit_eV": 2.55, "layer_ionisation_energy_eV": 6.17, "layer_electron_affinity_eV": 3.55, "layer_magnetic_order": "none", "layer_thickness_between_outermost_nuclei_Å": 3.04, "layer_strain_when_freed_percent": 0.4, "layer_spacing_in_the_crystal_Å": 6.21, "shortest_contact_between_layers_Å": 3.82}, "structure": {"free_layer": {"layer_group_in_its_standard_setting": "p-31m", "cell": {"a": 7.412, "b": 7.412, "gamma": 120.0}, "columns": ["element", "x", "y", "height_Å"], "atoms": [["Ga", 0.3333, 0.6667, 0.0], ["Ga", 0.6667, 0.3333, 0.0], ["Hf", 0.0, 0.0, 0.0], ["Br", 0.0, 0.2874, -1.52], ["Br", 0.2874, 0.0, -1.52], ["Br", 0.7126, 0.7126, -1.52], ["Br", 0.0, 0.7126, 1.52], ["Br", 0.2874, 0.2874, 1.52], ["Br", 0.7126, 0.0, 1.52]], "relaxed_in": "r²SCAN+rVV10"}, "bulk_crystal": {"cell": {"a": 7.384, "c": 6.207}, "sites": [["Ga", "2c", "1/3", "2/3", 0], ["Hf", "1a", 0, 0, 0], ["Br", "6k", 0.289, 0, 0.2443]], "relaxed_in": "r²SCAN+rVV10", "starting_structure": "a calculated one, made by putting other elements into a structure from the Materials Project or the Crystallography Open Database and relaxing it with the learned potential PET-OMat"}}, "ground_state": {"method": "r²SCAN+rVV10", "program": "dft", "energy_above_hull_meV_per_atom": 54, "magnetic_order": "none"}, "notes_on_the_results": {"notes": ["By an estimate from runs of rigid layers, the crystal would gain 1.2 meV/Å² by sliding its layers to another stacking.", "The layer's gap comes out indirect, with its valence top at Γ and its conduction bottom at K, but by under 0.1 eV, too little for the method to settle.", "In HSE06, by the DFT code, at the same positions and without spin–orbit coupling, the layer's gap is 3.20 eV, direct or nearly so. The crystal's gap in HSE06 is 2.94 eV.", "In the DFT code's r²SCAN+rVV10, the layer's gap is 2.55 eV with spin–orbit coupling and 2.62 eV without.", "The remaining notes are on the crystal's structure and ground state.", "Another structure of this formula, one from Alexandria in space group P2_1/c, lies 31 meV per atom below the crystal."]}, "run_times": {"this_property": ["r²SCAN+rVV10 single point, 10 runs (9 atoms): from 6 s to 14 s (both of those: 45 k-points) on 4 vCPUs, summing to 95 s.", "r²SCAN+rVV10 relaxation in a fixed cell, 3 runs (9 atoms, 9 k-points, cell with vacuum, 4 steps): 11 to 20 s each on 4 vCPUs, summing to 42 s.", "r²SCAN+rVV10 single point with band energies, 4 runs (9 atoms, 9 k-points, cell with vacuum): from 8 s (bands at 24 k-points) to 12 s (bands at 31 k-points) on 16 vCPUs, summing to 40 s.", "HSE06 single point with band energies (9 atoms, 12 k-points, bands at 4 k-points, cell with vacuum): 22 s on 32 vCPUs (Intel Xeon).", "HSE06 single point with band energies (9 atoms, 36 k-points, bands at 5 k-points): 17 s on 16 vCPUs (Intel Xeon).", "r²SCAN+rVV10+SOC single point with band energies (9 atoms, 12 k-points, bands at 9 k-points, cell with vacuum): 10 s on 16 vCPUs (Intel Xeon).", "Together these used 39 vCPU-minutes."]}}